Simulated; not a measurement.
{"formula": "CeP", "space_group": "Fm-3m", "property": "a calculation that gave no result", "of": {"calculation": "magnetocrystalline anisotropy", "settings": {"functional": "r2SCAN", "self-consistent": false}}, "method": {"name": "magnetocrystalline anisotropy, for the crystal as relaxed in r²SCAN+rVV10", "program": "dft"}, "notes": ["The remaining notes are on the crystal's structure and ground state.", "r²SCAN leaves the 4f electron of trivalent Ce at the Fermi level, which can make an insulator a metal. A partly filled 4f shell has several states in r²SCAN, and a calculation can end in one that is up to 0.1 eV per atom above the lowest.", "r²SCAN+rVV10 can give a metal moments that are too large, or that the real one lacks, and can choose the wrong order."], "caution": "The crystal's structure or ground state is in some doubt; see the notes after the results.", "structure": {"cell": {"a": 5.895}, "sites": [["Ce", "4a", 0, 0, 0], ["P", "4b", 0.5, 0.5, 0.5]], "relaxed_in": "r²SCAN+rVV10", "starting_structure": "a measured one from the Crystallography Open Database"}, "ground_state": {"method": "r²SCAN+rVV10", "program": "dft", "energy_above_hull_meV_per_atom": 0, "magnetic_order": "ferromagnetic", "kind_of_order_is_decided_in_this_method": false}, "notes_on_the_results": {"notes": ["No orbital moments are given, since the spins' response to spin–orbit coupling could not be solved. By its cubic symmetry the crystal has no anisotropy of second order.", "The remaining notes are on the crystal's structure and ground state.", "The magnetic order is undecided, since the lowest states are too close to rank with confidence."]}, "run_times": {"this_calculation": ["r²SCAN single point with force-theorem magnetic anisotropy, stopped by an error (2 atoms, 9×9×9 k-mesh, spin-polarised): 12 s on 16 vCPUs (AMD EPYC)."]}}